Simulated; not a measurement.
{"formula": "RbK2Tl3Br6", "space_group": "C2/m", "property": "band gap", "method": {"name": "HSE06, without phonons or spin–orbit coupling, but for the values that name the coupling", "program": "dft", "known_error": "In our tests on ten halides of Tl or Pb, HSE06 without spin–orbit coupling missed the measured gap by 0.3 eV on average, either way."}, "notes": ["The change that spin–orbit coupling makes to the gap is from HSE06 made self-consistent with it.", "In our tests on five halides of Tl or Pb, HSE06's gap with the coupling was 0.4 to 1.0 eV narrower than the measured one.", "Coordinates of k are in the reciprocal axes of the conventional cell."], "structure": {"cell": {"a": 20.451, "b": 4.672, "c": 9.407, "beta": 103.56}, "sites": [["Rb", "2a", 0, 0, 0], ["K", "4i", 0.3319, 0, 0.6637], ["Tl", "2c", 0, 0, 0.5], ["Tl", "4i", 0.3344, 0, 0.1678], ["Br", "4i", 0.1682, 0, 0.5815], ["Br", "4i", 0.1703, 0, 0.0916], ["Br", "4i", 0.4959, 0, 0.7433]], "relaxed_in": "r²SCAN+rVV10", "starting_structure": "a calculated one from the Alexandria database"}, "values": {"band_gap_eV": 4.11, "gap_type": "direct", "valence_top_at": "zone-boundary point k = (1, 0, −0.5)", "conduction_bottom_at": "zone-boundary point k = (1, 0, −0.5)", "least_direct_gap_eV": 4.11, "band_gap_with_spin_orbit_eV": 3.89, "least_direct_gap_with_spin_orbit_eV": 3.89}, "ground_state": {"method": "r²SCAN+rVV10", "program": "dft", "energy_above_hull_meV_per_atom": 22, "band_gap_eV": 3.59, "band_gap_with_spin_orbit_eV": 3.37, "magnetic_order": "none"}, "run_times": {"this_property": ["HSE06 single point with band energies (12 atoms, 15 k-points, bands at 8 k-points): 23 s on 16 vCPUs (Intel Xeon).", "HSE06 single point (12 atoms, 10 k-points): 10 s on 16 vCPUs (Intel Xeon).", "HSE06+SOC single point (12 atoms, 10 k-points): 84 s on 16 vCPUs (AMD EPYC).", "Together these used 31 vCPU-minutes."]}}